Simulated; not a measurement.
{"formula": "Mg4Ag3Al", "space_group": "P4/mmm", "property": "Bader charges", "method": {"name": "r²SCAN, with Bader's analysis of the density", "program": "our DFT code", "known_error": "In our tests on over 100 crystals, our DFT code's and VASP's mean charges of an element differed by 0.01 e in the median, and by about 0.3 e at most, in perchlorates, where our DFT code's match a calculation with all the electrons."}, "notes": ["Sites are numbered by element in the order of the structure's list, and are given only where an element's atoms differ by 0.05 e or more.", "A Bader charge is not an oxidation state: in a salt it's usually smaller, and in an alloy it also counts how the atoms share the space.", "Our own script averages the atoms' charges, and gives any maximum of the density on a bond between two like atoms of a non-metal or metalloid to those atoms.", "Electrons between the atoms, as in an electride, count as an atom's unless the density has a maximum there."], "values": {"mean_charges_e": {"Mg": 1.55, "Ag": -1.6, "Al": -1.4}, "charges_of_unlike_sites_e": {"Ag1": -1.55, "Ag2": -1.62}, "mean_basin_volumes_Å3": {"Mg": 6.3, "Ag": 30.0, "Al": 30.9}}, "structure": {"cell": {"a": 3.335, "c": 13.14}, "sites": [["Mg", "2g", 0, 0, 0.1238], ["Mg", "2g", 0, 0, 0.3678], ["Ag", "1c", 0.5, 0.5, 0], ["Ag", "2h", 0.5, 0.5, 0.2488], ["Al", "1d", 0.5, 0.5, 0.5]], "relaxed_in": "r²SCAN", "starting_structure": "a calculated one from the Alexandria database"}, "ground_state": {"method": "r²SCAN", "program": "our DFT code", "energy_above_hull_meV_per_atom": 42, "magnetic_order": "none"}, "run_times": {"this_property": ["Our DFT code, r²SCAN single point with Bader charges (8 atoms, 676 k-points): 19 s on 4 vCPUs (AMD EPYC)."]}}